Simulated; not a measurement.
{"formula": "Ca6Ag2S", "space_group": "P2_1/c", "property": "band gap", "method": {"name": "HSE06, without phonons or spin–orbit coupling", "program": "dft", "known_error": "In our tests HSE06 closed several narrow gaps, of up to 0.3 eV, and an optical one of 0.75 eV. A zero can also be false where the real crystal has a lower symmetry."}, "notes": ["The calculation keeps the crystal's symmetry, so it could miss a gap that needs orbitals or charges to order, or atoms to pair."], "values": {"band_gap_eV": 0.0}, "structure": {"cell": {"a": 6.975, "b": 7.918, "c": 12.295, "beta": 123.35}, "sites": [["Ca", "4e", 0.1155, 0.0375, 0.2527], ["Ca", "4e", 0.2257, 0.6849, 0.064], ["Ca", "4e", 0.3905, 0.1803, 0.0614], ["Ag", "4e", 0.3007, 0.1087, 0.7555], ["S", "2a", 0, 0, 0]], "relaxed_in": "r²SCAN", "starting_structure": "a calculated one from the Alexandria database"}, "ground_state": {"method": "r²SCAN", "program": "dft", "energy_above_hull_meV_per_atom": 72, "band_gap_eV": 0.0, "magnetic_order": "none"}, "run_times": {"this_property": ["HSE06 single point with band energies (18 atoms, 36 k-points, bands at 13 k-points): 77 s on 32 vCPUs (Intel Xeon).", "HSE06 single point (18 atoms, 36 k-points): 46 s on 32 vCPUs (Intel Xeon).", "Together these used 66 vCPU-minutes."]}}